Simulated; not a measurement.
{"formula": "ZnS", "space_group": "P3m1", "property": "orbital make-up of the electronic states", "method": {"name": "r²SCAN, with Löwdin's projections of the states", "program": "our DFT code", "known_error": "In our tests on 61 crystals, our DFT code and VASP agreed within 0.05 eV on a centre and 1 point on a share nine times in ten, but another choice of orbitals often changes a share by 10 to 60% of itself, and typically moves a centre by 0.1 eV, or by 0.3 for an early metal's d and 0.7 for a metal's p."}, "notes": ["Our DFT code projects the states on free atoms' orbitals, made orthogonal by Löwdin's method, and our own script averages over energy, so counts and shares are approximate.", "A shell's centre is the mean energy of the middle 80% of its filled states, over all its element's atoms, and its marks are the means around their 10% and 90% points. Its count includes its share of the bonds, so a formally empty shell has one too.", "In our tests against measurement (in arXiv:1505.05245 and arXiv:2007.11150), r²SCAN put the d states of Zn and Cd 1.6 to 3.2 eV too high.", "Energies are from the valence-band top, and states are counted down to −17 eV. A shell may have gaps between its marks, so its centre is a mean and needn't be a level. Weight in a distant band can pull a mark far out, and the centre too.", "The shares of the highest filled and the lowest empty state are means over any states that are degenerate with them. Those within 0.3 eV can differ, since a flatter band nearby can outweigh that state.", "The remaining notes are on the crystal's structure and ground state.", "The gap in r²SCAN is typically 20 to 30% too narrow, by our tests."], "caution": "Some of these results are doubtful; see the notes after them.", "values": {"filled_shells": {"Zn 3d": {"electrons_per_atom": 10.0, "centre_eV": -6.13, "lower_mark_eV": -6.5, "upper_mark_eV": -5.2}, "S 3p": {"electrons_per_atom": 5.2, "centre_eV": -2.62, "lower_mark_eV": -5.8, "upper_mark_eV": -0.8}}, "shares_within_0.3_eV_of_the_valence_band_top_percent": {"S 3p": 88, "Zn 3d": 10, "the rest": 2}, "shares_within_0.3_eV_of_the_conduction_band_bottom_percent": {"S 3p": 5, "the rest": 95}, "shares_of_the_highest_filled_state_percent": {"S 3p": 89, "Zn 3d": 10, "the rest": 1}, "shares_of_the_lowest_empty_state_percent": {"the rest": 100}}, "structure": {"cell": {"a": 3.81, "c": 31.133}, "sites": [["Zn", "1a", 0, 0, 0], ["Zn", "1a", 0, 0, 0.2002], ["Zn", "1a", 0, 0, 0.4004], ["Zn", "1a", 0, 0, 0.7002], ["Zn", "1b", "1/3", "2/3", 0.1001], ["Zn", "1b", "1/3", "2/3", 0.5003], ["Zn", "1b", "1/3", "2/3", 0.8001], ["Zn", "1c", "2/3", "1/3", 0.3003], ["Zn", "1c", "2/3", "1/3", 0.6002], ["Zn", "1c", "2/3", "1/3", 0.9001], ["S", "1a", 0, 0, 0.0749], ["S", "1a", 0, 0, 0.2751], ["S", "1a", 0, 0, 0.4753], ["S", "1a", 0, 0, 0.7751], ["S", "1b", "1/3", "2/3", 0.1752], ["S", "1b", "1/3", "2/3", 0.5752], ["S", "1b", "1/3", "2/3", 0.8751], ["S", "1c", "2/3", "1/3", 0.3753], ["S", "1c", "2/3", "1/3", 0.6752], ["S", "1c", "2/3", "1/3", 0.975]], "relaxed_in": "r²SCAN", "starting_structure": "a calculated one from the Materials Project"}, "ground_state": {"method": "r²SCAN", "program": "our DFT code", "energy_above_hull_meV_per_atom": 0, "magnetic_order": "none"}, "notes_on_the_results": {"notes": ["The rest of the states lies in shells that aren't named, such as most elements' outer s, or in no orbital, as between the atoms. At the conduction-band bottom it is so large that the named shells are a poor description. Most metals' empty p shells aren't projected on, so their neighbours' counts and shares take in part of that weight."]}, "run_times": {"this_property": ["Our DFT code, r²SCAN single point with density of states (20 atoms, 192 k-points, 867-point k-mesh for the density of states): 47 s on 16 vCPUs (AMD EPYC)."]}}